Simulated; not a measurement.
{"formula": "SnSe", "space_group": "I4mm", "property": "effective masses", "method": {"name": "r²SCAN+rVV10 without spin–orbit coupling or phonons, as the bare bands' conductivity masses, averaged over each edge's carriers at 300 K", "program": "The DFT code and BoltzTraP2 26.3.1", "known_error": "In our tests on two lead chalcogenides, of whose gaps spin–orbit coupling takes much, masses without it were about four times the measured ones or more."}, "notes": ["A carrier's mass is the harmonic mean over directions.", "The distance to the next band is the least at one k-point, among the states within 0.1 eV of the edge.", "Coordinates of k are in the reciprocal axes of the conventional cell.", "The remaining notes are on the crystal's structure and ground state.", "With spin–orbit coupling a gap in r²SCAN+rVV10 is usually too narrow, so it needn't be nearer the real one than the gap without."], "caution": "Some of these results are doubtful; see the notes after them.", "values": {"electron_mass_mₑ": 0.11, "electron_masses_by_direction_mₑ": {"in the ab plane": 0.11, "along c": 0.12}, "electron_density_of_states_mass_mₑ": 1.2, "effective_density_of_conduction_states_at_300_K_per_cm3": 3.5e+19, "conduction_bottom_at": "near k = (0.48, 0.06, 0.51)", "distance_to_the_next_conduction_band_eV": 0.84, "hole_mass_mₑ": 0.15, "hole_masses_by_direction_mₑ": {"in the ab plane": 0.14, "along c": 0.16}, "hole_density_of_states_mass_mₑ": 1.0, "effective_density_of_valence_states_at_300_K_per_cm3": 2.7e+19, "valence_top_at": "near k = (0.52, 0, 0.43)", "distance_to_the_next_valence_band_eV": 2.31}, "measured": ["Measured on SnSe (orthorhombic, Pnma): hole mass 0.15 m_e (density-of-states).", "Measured on SnSe (orthorhombic Pnma (low-temperature phase)): hole mass 0.13 m_e (single crystal, along c, 20 K, ARPES).", "Measured on SnSe (orthorhombic Pnma (layered, black-phosphorus-like)): hole mass 0.2 m_e (Shubnikov-de Haas oscillations).", "Measured on SnSe (orthorhombic Pnma layered): hole mass 0.16 m_e (single crystal, along c, 20 K, ARPES).", "Measured on SnSe (orthorhombic, distorted NaCl, Pnma): hole mass 0.15 m_e."], "structure": {"cell": {"a": 4.234, "c": 6.007}, "sites": [["Sn", "2a", 0, 0, 0], ["Se", "2a", 0, 0, 0.4782]], "relaxed_in": "r²SCAN+rVV10", "starting_structure": "a calculated one from the Open Quantum Materials Database"}, "ground_state": {"method": "r²SCAN+rVV10", "program": "dft", "energy_above_hull_meV_per_atom": 40, "magnetic_order": "none"}, "notes_on_the_results": {"notes": ["Spin–orbit coupling, which is left out, takes much of HSE06's gap, so the real masses may be far from these, and even several times lighter.", "The conduction band comes within 0.02 eV of its bottom at a point near k = (0.47, 0.04, 0.55) too.", "Spin–orbit coupling may invert these bands, which would make these masses false.", "The remaining notes are on the crystal's structure and ground state.", "The crystal's relaxation moved far from the starting structure.", "The crystal's relaxation began in space group Aem2 with 4 atoms in the primitive cell, and ended within 0.03 Å of the higher symmetry of space group I4mm.", "The crystal lies 40 meV per atom above another structure of this formula, one from the Materials Project in space group Pnma.", "In r²SCAN+rVV10, a gap as narrow as this crystal's is often half the real one, or less."]}, "run_times": {"this_property": ["r²SCAN+rVV10 single point with band energies, 7 runs (2 atoms, 432 k-points): from 6 s (bands at 28 k-points) to 11 s (bands at 320 k-points) on 4 vCPUs (AMD EPYC), summing to 55 s.", "BoltzTraP2, band interpolation and Boltzmann transport (2 atoms, 2 bands, 600 irreducible k-points): 45 s on 4 vCPUs (AMD EPYC).", "Together these used 6.7 vCPU-minutes."]}}